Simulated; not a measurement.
{"formula": "NiPdS4", "space_group": "C2/c", "property": "Bader charges", "method": {"name": "r²SCAN+rVV10, with Bader's analysis of the density", "program": "our DFT code", "known_error": "In our tests on over 100 crystals, our DFT code's and VASP's mean charges of an element differed by 0.01 e in the median, and by about 0.3 e at most, in perchlorates, where our DFT code's match a calculation with all the electrons."}, "notes": ["A Bader charge is not an oxidation state: in a salt it's usually smaller, and in an alloy it also counts how the atoms share the space.", "Our own script averages the atoms' charges, and gives any maximum of the density on a bond between two like atoms of a non-metal or metalloid to those atoms.", "Electrons between the atoms, as in an electride, count as an atom's unless the density has a maximum there."], "caution": "The crystal's structure or ground state is in some doubt; see the notes after the results.", "structure": {"cell": {"a": 12.262, "b": 7.269, "c": 5.463, "beta": 115.7}, "sites": [["Ni", "4c", 0.25, 0.25, 0], ["Pd", "4e", 0, 0.2788, 0.25], ["S", "8f", 0.0696, 0.1884, 0.9457], ["S", "8f", 0.197, 0.3299, 0.5705]], "relaxed_in": "r²SCAN+rVV10", "starting_structure": "a calculated one from the Alexandria database"}, "values": {"mean_charges_e": {"Ni": 0.59, "Pd": 0.38, "S": -0.24}, "mean_basin_volumes_Å3": {"Ni": 12.1, "Pd": 18.6, "S": 19.7}}, "ground_state": {"method": "r²SCAN+rVV10", "program": "our DFT code", "energy_above_hull_meV_per_atom": 138, "magnetic_order": "none"}, "notes_on_the_results": {"notes": ["The remaining notes are on the crystal's structure and ground state.", "The crystal's relaxation moved far from the starting structure.", "The ground state's bands, in r²SCAN+rVV10, touch or overlap only slightly, and that functional can close a real gap."]}, "run_times": {"this_property": ["Our DFT code, r²SCAN+rVV10 single point with Bader charges (12 atoms, 432 k-points): 21 s on 16 vCPUs (AMD EPYC)."]}}